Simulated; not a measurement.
{"formula": "CrTi2F9", "space_group": "C2", "property": "band gap and magnetic moments under pressure", "method": {"name": "r²SCAN+U (U = 1 eV on Cr and 1.4 eV on Ti), from cells of slightly less and more volume with the shape and atoms relaxed, at 0 K", "program": "dft", "known_error": "In our tests of r²SCAN on nine mostly stiff crystals without moments, the gap's dE/d ln V was on average 1.0 eV from the measured one and its dE/dP 7 meV per GPa, though a soft crystal's error per GPa can be many times that, and those tests say nothing of a magnet's slopes."}, "notes": ["The remaining notes are on the crystal's structure and ground state.", "In our tests on five chlorides and bromides, the gap in r²SCAN with a U was up to 1.5 eV too narrow. We have tested no fluoride, whose gap may be several eV too narrow.", "r²SCAN+U can choose the wrong magnetic order, or give one to a crystal that really has none.", "With a U, an order of the d orbitals can distort a crystal far more than it really does."], "caution": "Some of these results are doubtful; see the notes after them.", "values": {"gap_slope_with_pressure_meV_per_GPa": -23.9, "gap_slope_with_log_volume_eV": 2.54, "least_direct_gap_slope_with_log_volume_eV": 2.46, "log_moment_slope_with_log_volume": 0.13, "hydrostatic_bulk_modulus_GPa": 106}, "structure": {"cell": {"a": 9.56, "b": 5.506, "c": 6.759, "beta": 90.37}, "sites": [["Cr", "2a", 0, 0, 0], ["Ti", "4c", 0.1666, 0.5024, 0.3289], ["F", "2b", 0, 0.5088, 0.5], ["F", "4c", 0.0829, 0.2409, 0.1624], ["F", "4c", 0.0842, 0.7491, 0.1613], ["F", "4c", 0.1611, 0.997, 0.8375], ["F", "4c", 0.2499, 0.2683, 0.502]], "relaxed_in": "r²SCAN+U (U = 1 eV on Cr and 1.4 eV on Ti)", "starting_structure": "a calculated one, made by putting other elements into a structure from the Materials Project or the Crystallography Open Database and relaxing it with the learned potential PET-OMat"}, "ground_state": {"method": "r²SCAN+U", "program": "dft", "energy_above_hull_meV_per_atom": 13, "band_gap_eV": 1.44, "magnetic_order": "ferrimagnetic"}, "notes_on_the_results": {"notes": ["With 2% less and more volume (steps of 0.02 in ln V), and the shape and atoms relaxed, in the same magnetic order, the pressure changes by +2.20 and −2.05 GPa, which is a bulk modulus of 106 GPa. Each 1% of volume changes a by 0.33%, b by 0.33% and c by 0.34%, and the angles too.", "The r²SCAN+U gap changes by −50 meV when squeezed and by +51 meV when stretched, so dE/d ln V is 2.54 eV and dE/dP is −23.9 meV per GPa.", "The least direct gap changes by −49 meV when squeezed and by +50 meV when stretched, so its dE/d ln V is 2.46 eV and its dE/dP is −23.1 meV per GPa.", "The integral of the spin density's size, which is 0.42 μB per atom, changes by −0.26% when squeezed and by +0.27% when stretched, so d ln m/d ln V is 0.13. The net moment doesn't change.", "Its elastic constants didn't settle whether the structure is mechanically stable, and these results are for it with its symmetry kept.", "The remaining notes are on the crystal's structure and ground state.", "The crystal's relaxation began in space group P-3m1 with 12 atoms in the primitive cell, and didn't keep that symmetry."]}, "run_times": {"this_property": ["r²SCAN+U relaxation in a fixed cell, 7 runs (12 atoms, 240 k-points, spin-polarised): from 32 s (1 step) to 94 s (5 steps) on 16 vCPUs (AMD EPYC), summing to 7.7 min.", "r²SCAN+U single point with band energies, 3 runs (12 atoms, 240 k-points, bands at 65 k-points, spin-polarised): 14 to 35 s each on 16 vCPUs (AMD EPYC), summing to 73 s.", "Together these used 2.4 vCPU-hours."]}}